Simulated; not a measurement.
{"formula": "Ag3Ti3S8", "space_group": "R-3m", "property": "optical response and colour of a metal", "method": {"name": "r²SCAN", "program": "dft", "known_error": "In our tests on 21 metals, its reflectance near 633 nm missed the measured one by 4 percentage points in the median, but by 19 to 28 in copper, TiN and AuAl₂, and in an earlier test by 38 in VN."}, "notes": ["The spectrum is that of independent particles, without local fields or spin–orbit coupling. The free electrons' damping isn't calculated, but taken as 0.1 eV. The transitions between bands are smeared by 0.1 eV, and their lifetimes, which would smooth peaks and dips, are left out.", "A reflectance is a flat surface's at normal incidence, and the colour is that of its mirror reflection in daylight. They and ε are means over polarisations. The film is free-standing and has that mean ε, and the sunlight is AM1.5G. The sphere is far smaller than the wavelength, and a value for a range is a mean over photon energy.", "r²SCAN puts the filled d bands of Ag too high, so any transitions from them begin too low, in a true metal by some tenths of an eV.", "The lowest plasmon is taken as the first energy at which ε₁ rises through zero with an ε₂ under 2, or under 5 if that zero is sharp. The strongest peak of energy loss can lie far higher. Over 8 eV ε₁ often grazes zero, so the plasmon can be many eV wide, and another zero could have counted. Its energy hasn't been tested against measurement."], "values": {"unscreened_plasma_energy_of_free_electrons_eV": 1.75, "least_unscreened_plasma_energy_over_polarisations_eV": 1.48, "polarisation_of_plasmon_and_onset": "along c", "lowest_plasmon_eV": 19.09, "interband_onset_eV": null, "reflectance_percent": {"450 nm": 28, "550 nm": 38, "633 nm": 35, "650 nm": 35}, "permittivity_at_633_nm": {"ε1": 5.4, "ε2": 9.5}, "interband_ε2": {"0.5 eV": 15, "0.75 eV": 9.2, "1 eV": 11, "1.25 eV": 13, "1.5 eV": 13, "2 eV": 9.4, "3 eV": 6.0, "5 eV": 8.6}, "colour_CIELAB": {"L*": 67, "a*": -6, "b*": 9, "C*": 11}, "sunlight_absorbed_by_an_opaque_piece_percent": 63, "daylight_through_a_10_nm_film_percent": 41, "width_of_hyperbolic_range_eV": 0.0, "absorption_of_a_small_sphere_in_water_um2_per_um3": {"400 to 700 nm": 18, "700 to 1350 nm": 6.5}, "mean_interband_ε2_from_800_to_2500_nm": 11}, "structure": {"cell": {"a": 7.186, "c": 18.863}, "sites": [["Ag", "3a", 0, 0, 0], ["Ag", "6c", 0, 0, 0.371], ["Ti", "9d", 0.5, 0, 0.5], ["S", "6c", 0, 0, 0.2394], ["S", "18h", 0.1544, 0.8456, 0.0948]], "relaxed_in": "r²SCAN", "starting_structure": "a calculated one from the Alexandria database"}, "ground_state": {"method": "r²SCAN", "program": "dft", "energy_above_hull_meV_per_atom": 35, "magnetic_order": "none"}, "notes_on_the_results": {"notes": ["The free electrons' plasma energy is 1.75 eV (1.5 across c and 2.2 along c). The plasmon is given for light polarised along c, where the crystal conducts best. That polarisation's ε₁ first rises through zero at 0.73 eV, but with an ε₂ of 9.0 that is too damped to count as a plasmon. The lowest zero that is sharp, or has little loss, is the plasmon at 19.09 eV.", "Up to 8 eV, the mean ε₂ of the transitions between bands has local peaks of 13 at 1.4 eV and 8.5 at 5.0 eV. For light polarised along c, the ε₂ of the transitions between bands is already over 1 at 0.3 eV, the lowest energy that is looked at, so no onset is given. A clear window, in which it stays under 1 just above the plasmon, is looked for only where the plasmon lies under 5 eV.", "At 633 nm, depending on the polarisation, it reflects 38% across c and 29% along c, a contrast of 9 points.", "Between 0.5 and 5 eV, a small sphere of it in water absorbs with its most prominent peak at 2.67 eV, where its cross-section for each volume is 25 μm² per μm³ and ε is 1.2 + 7.1i for the polarisation that absorbs most. By 5 eV that cross-section has risen further, to 46. The sphere's plasmon needs ε₁ near −3.5 and a small ε₂.", "From 0.38 eV to 0.72 eV, ε₁ is negative for one polarisation and positive for another, and that is the widest of several such stretches. But to count as hyperbolic it has to be larger in size than ε₂ in both, and no such range is 0.05 eV wide. Within that stretch it comes nearest at 0.60 eV, where ε is 7.0 + 13i across c and −7.4 + 14i along c."]}, "run_times": {"this_property": ["r²SCAN single point with independent-particle optics (14 atoms, 6×6×6 k-mesh, 167 bands, k·p interpolation between the k-points): 93 s on 4 vCPUs (AMD EPYC)."]}}